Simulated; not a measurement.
{"formula": "Na2Al2Si3O10", "space_group": "C2", "property": "Bader charges", "method": {"name": "r²SCAN, with Bader's analysis of the density", "program": "our DFT code", "known_error": "In our tests on over 100 crystals, our DFT code's and VASP's mean charges of an element differed by 0.01 e in the median, and by about 0.3 e at most, in perchlorates, where our DFT code's match a calculation with all the electrons."}, "notes": ["A Bader charge is not an oxidation state: in a salt it's usually smaller, and in an alloy it also counts how the atoms share the space.", "Our own script averages the atoms' charges, and gives any maximum of the density on a bond between two like atoms of a non-metal or metalloid to those atoms.", "The remaining notes are on the crystal's structure and ground state.", "The gap in r²SCAN is typically 20 to 30% too narrow, by our tests."], "caution": "The crystal's structure or ground state is in some doubt; see the notes after the results.", "values": {"mean_charges_e": {"Na": 0.91, "Al": 2.58, "Si": 3.33, "O": -1.7}, "mean_basin_volumes_Å3": {"Na": 9.8, "Al": 3.5, "Si": 2.8, "O": 17.7}}, "structure": {"cell": {"a": 15.98, "b": 6.397, "c": 11.483, "beta": 133.7}, "sites": [["Na", "4c", 0.1178, 0, 0.3588], ["Na", "4c", 0.2486, 0.2854, 0.8609], ["Al", "4c", 0.0987, 0.5161, 0.2221], ["Al", "4c", 0.1312, 0.763, 0.7177], ["Si", "2a", 0, 0.9003, 0], ["Si", "2b", 0, 0.1468, 0.5], ["Si", "4c", 0.0943, 0.5193, 0.4637], ["Si", "4c", 0.1264, 0.2734, 0.0223], ["O", "4c", -0.0058, 0.7119, 0.6455], ["O", "4c", 0.0313, 0.2878, 0.4148], ["O", "4c", 0.0449, 0.4479, 0.8873], ["O", "4c", 0.0603, 1.0421, 0.9553], ["O", "4c", 0.1008, 0.7662, 0.1597], ["O", "4c", 0.1146, 1.0166, 0.645], ["O", "4c", 0.1537, 0.3272, 0.1829], ["O", "4c", 0.1585, 0.5529, 0.6486], ["O", "4c", 0.1777, 0.5093, 0.4298], ["O", "4c", 0.249, 0.2538, 0.0709]], "relaxed_in": "r²SCAN", "starting_structure": "a calculated one from the Materials Project"}, "ground_state": {"method": "r²SCAN", "program": "our DFT code", "energy_above_hull_meV_per_atom": 45, "magnetic_order": "none"}, "notes_on_the_results": {"notes": ["The remaining notes are on the crystal's structure and ground state.", "Learned potentials relaxed some other structures of this formula and put them higher, and DFT didn't calculate them, so one may still be lower."]}, "run_times": {"this_property": ["Our DFT code, r²SCAN single point with Bader charges (34 atoms, 96 k-points): 27 s on 16 vCPUs (AMD EPYC)."]}}